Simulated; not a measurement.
{"formula": "K2Co3AcF12", "space_group": "R-3", "property": "relaxed structure and formation energy", "method": {"name": "r²SCAN+U (U = 2.3 eV on Co)", "program": "dft", "known_error": "On oxides and halides with a U in our tests, it missed measured formation enthalpies by 0.03 eV per atom and volumes by 1% on average."}, "notes": ["A learned potential took the relaxation's first steps, and DFT finished it. No distortion of lower symmetry was looked for, except any that an order of spins or orbitals brings, so the crystal may be unstable against one.", "The values with spin–orbit coupling rest on a further run, with no atom moved and the spins started along c. All the others leave it out.", "The hull is built from a list of measured and predicted phases of these elements, in the same method. Most of those were relaxed by a learned potential and then loosely by DFT, which in a few left the potential's cell as it was.", "The energies of the metals with a U, and of O₂, F₂ and Cl₂, each have a shift that is fitted to measured formation enthalpies.", "In our tests on fluorides of Cr and Co, the method favoured the metal's higher valence by about 0.2 eV per metal atom, which bears on the energy above the hull.", "The states at the Fermi level are averaged over about 0.1 eV.", "A label such as F1 counts that element's sites, in the structure's order.", "The formation energy is relative to bcc K, Co's fitted energy, fcc Ac and F₂'s fitted energy.", "Our list of phases has no other structure of this formula, so none was compared.", "Actinium has no stable isotope, so this crystal is radioactive.", "r²SCAN+U can choose the wrong magnetic order, or give one to a crystal that really has none.", "With a U, an order of the d orbitals can distort a crystal far more than it really does."], "caution": "Some of these results are doubtful; see the notes after them.", "values": {"formation_energy_eV_per_atom": -2.945, "energy_above_hull_meV_per_atom": 66, "band_gap_eV": 0.0, "states_at_fermi_level_per_eV_per_atom": 0.3, "unenhanced_sommerfeld_coefficient_mJ_per_K2_per_mol_of_atoms": 0.72, "density_g_per_cm3": 4.36, "volume_Å3_per_atom": 15.03, "magnetic_order": "ferromagnetic", "kind_of_order_is_decided_in_this_method": false, "net_moment_μB_per_formula_unit": 10.0, "formation_energy_with_spin_orbit_eV_per_atom": -2.943, "band_gap_with_spin_orbit_eV": 0.0, "states_at_fermi_level_with_spin_orbit_per_eV_per_atom": 0.3, "dimensions_of_bonding": 3, "is_polar": false, "nearest_neighbours_Å": {"Co–F": 1.95, "Ac–F": 2.56, "K–F": 2.57}, "neighbours": {"K": "6 F (3 at 2.57 and 3 at 3.08 Å) [3 more F at 3.59 Å]", "Co": "6 F (2 at 1.95, 2 at 1.99 and 2 at 2.01 Å) [CoF₆ octahedron, angles 82 to 98°]", "Ac": "12 F (6 at 2.56 and 6 at 2.82 Å) [distorted AcF₁₂ icosahedron]", "F1": "1 Co at 1.95 Å, 1 Ac at 2.56 Å and 1 K at 2.57 Å", "F2": "2 Co at 1.99 and 2.01 Å (140° apart), 1 Ac at 2.82 Å and 1 K at 3.08 Å"}, "shortest_distances_of_other_pairs_Å": {"Co–Ac": 3.51, "Co–Co": 3.76, "K–K": 3.77}, "lowest_mixture_of_other_formulas": [{"formula": "KCoF4", "space_group": "Pbcm", "share_of_atoms": 0.333, "formation_energy_eV_per_atom": -2.542, "structure_is_by_analogy": true}, {"formula": "KCoF3", "space_group": "Pm-3m", "share_of_atoms": 0.278, "formation_energy_eV_per_atom": -2.694, "structure_is_from": "the Materials Project"}, {"formula": "AcF3", "space_group": "P6_3cm", "share_of_atoms": 0.222, "formation_energy_eV_per_atom": -4.593, "structure_is_by_analogy": true}, {"formula": "CoF2", "space_group": "P4_2/mnm", "share_of_atoms": 0.167, "formation_energy_eV_per_atom": -2.363, "structure_is_from": "the Materials Project"}], "energy_above_that_mixture_meV_per_atom": 66}, "structure": {"cell": {"a": 7.524, "c": 16.551}, "sites": [["K", "6c", 0, 0, 0.3862], ["Co", "9d", 0.5, 0, 0.5], ["Ac", "3a", 0, 0, 0], ["F", "18f", 0.0387, 0.5157, 0.3833], ["F", "18f", 0.0857, 0.5444, 0.8063]], "relaxed_in": "r²SCAN+U (U = 2.3 eV on Co)", "before_relaxation": {"source": "a calculated one from the Alexandria database", "space_group": "R-3m", "cell": {"a": 7.618, "c": 16.704}, "sites": [["K", "6c", 0, 0, 0.3847], ["Co", "9d", 0.5, 0, 0.5], ["Ac", "3a", 0, 0, 0], ["F", "18h", 0.1239, 0.8761, 0.1406], ["F", "18h", 0.1492, 0.8508, 0.7167]]}}, "notes_on_the_results": {"notes": ["Another state ties with parallel spins, which are shown by convention.", "The crystal's structure is within 0.1 Å of space group R-3m.", "The crystal's relaxation began in space group R-3m with 18 atoms in the primitive cell, and didn't keep that symmetry.", "Through its 6 F, Co shares faces with 2 Ac, and corners with 4 Co (Co–F–Co 140°). Through its 12 F, Ac shares faces with 6 Co. That count leaves out K.", "The magnetic order is undecided, since the lowest states are too close to rank with confidence.", "Occupations of the d shells' natural orbitals, out of 1 for each spin, with U = 2.3 eV on Co: Co, majority 1.00 × 4, 0.99 and minority 1.00, 0.72, 0.15, 0.11, 0.05.", "The electrons with a U may settle in several states, and this is the lowest that a search found in this cell. The orbitals with a U have less symmetry than the starting structure, and the atoms were free to follow.", "Any gap is under 0.05 eV. Its Fermi level lies about 0.2 eV above a gap of about 0.7 eV, with 2 electrons between them for every 18 atoms, and about 0.2 eV below a gap of about 2.6 eV, with 1 hole between them for every 18 atoms.", "With spin–orbit coupling any gap is at most 0.01 eV.", "The crystal comes out as a metal with its U, which suits insulators: a U favours moments, and an order of charges or orbitals that would open a gap can be missed."]}, "run_times": {"relaxation_and_ground_state": ["The learned potential PET-OMat, first guess at the structure, which DFT may not use (18 atoms): 9 s on 4 vCPUs (AMD EPYC).", "r²SCAN+U single point, 9 runs (18 atoms): from 15 s (3×3×3 k-mesh, spin-polarised, light settings) to 4.3 min (50 k-points, spin-polarised) on 4 vCPUs (Intel Xeon), summing to 14 min.", "r²SCAN+U single point, 4 runs (spin-polarised, light settings): from 20 s to 64 s (both of those: 36 atoms, 32 k-points) on 16 vCPUs (Intel Xeon), summing to 3.1 min.", "r²SCAN+U search for the lowest filling of the orbitals, 4 runs (18 atoms, spin-polarised, light settings): from 23 s (2×2×2 k-mesh) to 14 min (16 k-points) on 4 vCPUs (Intel Xeon), summing to 24 min.", "r²SCAN+U relaxation, 7 runs (spin-polarised): from 2.1 min (18 atoms, 162 k-points, 2 steps) to 6.1 min (36 atoms, 200 k-points, 2 steps) on 16 vCPUs (Intel Xeon), summing to 29 min.", "r²SCAN+U single point with band energies, 2 runs (18 atoms, 400 k-points, spin-polarised): 73 s (bands at 15 k-points) and 2.6 min (bands at 135 k-points) on 16 vCPUs (Intel Xeon).", "r²SCAN+U single point with density of states (18 atoms, 4×4×4 k-mesh, 8×8×8 k-mesh for the density of states, spin-polarised): 49 s on 16 vCPUs (Intel Xeon).", "r²SCAN+U+SOC single point with density of states (18 atoms, 4×4×4 k-mesh, 8×8×8 k-mesh for the density of states): 4.2 min on 16 vCPUs (Intel Xeon).", "r²SCAN+U+SOC single point with band energies (18 atoms, 4×4×4 k-mesh, bands at 13 k-points): 2.8 min on 16 vCPUs (Intel Xeon).", "Together these used 14 vCPU-hours."]}}